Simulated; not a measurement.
{"formula": "Na2MgZnBi2", "space_group": "Ibam", "property": "orbital make-up of the electronic states", "method": {"name": "r²SCAN+rVV10, with Löwdin's projections of the states", "program": "our DFT code", "known_error": "In our tests on 61 crystals, our DFT code and VASP agreed within 0.05 eV on a centre and 1 point on a share nine times in ten, but another choice of orbitals often changes a share by 10 to 60% of itself, and typically moves a centre by 0.1 eV, or by 0.3 for an early metal's d and 0.7 for a metal's p."}, "notes": ["Our DFT code projects the states on free atoms' orbitals, made orthogonal by Löwdin's method, and our own script averages over energy, so counts and shares are approximate.", "A shell's centre is the mean energy of the middle 80% of its filled states, over all its element's atoms, and its marks are the means around their 10% and 90% points. Its count includes its share of the bonds, so a formally empty shell has one too.", "In our tests against measurement (in arXiv:1505.05245 and arXiv:2007.11150), r²SCAN put the d states of Zn and Cd 1.6 to 3.2 eV too high.", "Energies are from the valence-band top, and states are counted down to −17 eV. A shell may have gaps between its marks, so its centre is a mean and needn't be a level. Weight in a distant band can pull a mark far out, and the centre too.", "The shares of the highest filled and the lowest empty state are means over any states that are degenerate with them. Those within 0.3 eV can differ, since a flatter band nearby can outweigh that state.", "These states are calculated without spin–orbit coupling, which would split Bi 6p, and could mix or swap the make-up of the band edges.", "The remaining notes are on the crystal's structure and ground state.", "Without spin–orbit coupling, the gap in r²SCAN+rVV10 of a compound of Pb, Bi or Po can be far wider than the real one, as it is in PbTe and Bi₂Te₃.", "With spin–orbit coupling a gap in r²SCAN+rVV10 is usually too narrow, so it needn't be nearer the real one than the gap without."], "caution": "Some of these results are doubtful; see the notes after them.", "values": {"filled_shells": {"Zn 3d": {"electrons_per_atom": 10.0, "centre_eV": -7.48, "lower_mark_eV": -7.6, "upper_mark_eV": -7.4}, "Bi 6s": {"electrons_per_atom": 1.8, "centre_eV": -10.88, "lower_mark_eV": -11.3, "upper_mark_eV": -8.0}, "Bi 6p": {"electrons_per_atom": 4.7, "centre_eV": -2.19, "lower_mark_eV": -4.5, "upper_mark_eV": -0.7}}, "shares_within_0.3_eV_of_the_valence_band_top_percent": {"Bi 6p": 94, "Zn 3d": 1, "the rest": 4}, "shares_within_0.3_eV_of_the_conduction_band_bottom_percent": {"Bi 6p": 20, "Bi 6s": 1, "the rest": 79}, "shares_of_the_highest_filled_state_percent": {"Bi 6p": 97, "Zn 3d": 1, "the rest": 2}, "shares_of_the_lowest_empty_state_percent": {"Bi 6p": 22, "the rest": 78}}, "structure": {"cell": {"a": 6.389, "b": 15.318, "c": 6.576}, "sites": [["Na", "8j", 0.2471, 0.327, 0], ["Mg", "4a", 0, 0, 0.25], ["Zn", "4b", 0.5, 0, 0.25], ["Bi", "8j", 0.2402, 0.6155, 0]], "relaxed_in": "r²SCAN+rVV10", "starting_structure": "a calculated one from the Alexandria database"}, "ground_state": {"method": "r²SCAN+rVV10", "program": "our DFT code", "energy_above_hull_meV_per_atom": 9, "magnetic_order": "none"}, "notes_on_the_results": {"notes": ["The rest of the states lies in shells that aren't named, such as most elements' outer s, or in no orbital, as between the atoms. At the conduction-band bottom it is so large that the named shells are a poor description. Most metals' empty p shells aren't projected on, so their neighbours' counts and shares take in part of that weight."]}, "run_times": {"this_property": ["Our DFT code, r²SCAN+rVV10 single point with density of states (12 atoms, 5×5×5 k-mesh, 10×10×10 k-mesh for the density of states): 35 s on 16 vCPUs (Intel Xeon)."]}}